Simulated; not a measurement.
{"series": "CHCHCHC* + O* → CCHCHC* + OH*, on the clean faces of conductors", "what_changes": "the face", "about": "These values are gathered from the members' own records, and the series may have further members that aren't given here. A pair of members is compared in the methods that have both. The methods disagree on it if two put it in opposite orders, each by more than any stated margin, and it's otherwise too close to tell if one is within that margin. Signs are counted likewise. A percentage is null where the mean size is within the margin. Agreement between methods doesn't show that they're right.", "quantities": [{"quantity": "the reaction's energy, in eV", "methods_and_checks": ["Plane-wave PAW DFT. rev-vdW-DF2 made the structures and vibrations, from starts that learned potentials proposed, and r²SCAN+rVV10, optB88-vdW and RPBE are single points on those structures. optB88-vdW is close kin to rev-vdW-DF2, so their agreement shows little, and RPBE has no dispersion, so it binds large fragments too weakly. A star marks what is adsorbed. Each fragment is alone in its cell on a clean face, where a film that grows is crowded and rough. Energies are electronic, with no zero-point energy unless they say so. Against 9 binding energies of H, O and small molecules on Ru, Rh and Ir, derived from measurements, the mean absolute error was 0.33 eV (29% of the mean size) in rev-vdW-DF2, 0.49 (43%) in r²SCAN+rVV10, 0.33 (29%) in optB88-vdW and 0.29 (25%) in RPBE. In rev-vdW-DF2, all of them were too strong. RPBE's error is mostly that of NH₃ and two alkanes, which it binds too weakly or not at all. In rev-vdW-DF2, 7 differences between them of over 0.2 eV (0.61 on average) were 25% off, and 100% had the right sign. So rev-vdW-DF2 missed our pass mark (0.2 eV and 25%, with differences under 50% off and 85% right in sign). Trends between faces are barely tested. No measured case had a halogen, a precursor or a large ligand, or was on Mo or a compound."], "members": [{"member": "Ir(100)", "rev-vdW-DF2": -0.23, "r²SCAN+rVV10": -0.34, "optB88-vdW": -0.18, "RPBE": -0.23}, {"member": "Ir(111)", "rev-vdW-DF2": -0.02, "r²SCAN+rVV10": -0.06, "optB88-vdW": 0.04, "RPBE": -0.02}, {"member": "Mo(110)", "rev-vdW-DF2": 0.81, "r²SCAN+rVV10": 0.79, "optB88-vdW": 0.82, "RPBE": 0.8}, {"member": "Ni(111)", "rev-vdW-DF2": 0.15, "r²SCAN+rVV10": 0.02, "optB88-vdW": 0.13, "RPBE": 0.15}, {"member": "Pt(111)", "rev-vdW-DF2": -0.14, "r²SCAN+rVV10": -0.24, "optB88-vdW": 0.02, "RPBE": 0.0}, {"member": "Rh(100)", "rev-vdW-DF2": -0.44, "r²SCAN+rVV10": -0.49, "optB88-vdW": -0.39, "RPBE": -0.51}, {"member": "Rh(111)", "rev-vdW-DF2": 0.04, "r²SCAN+rVV10": -0.03, "optB88-vdW": 0.05, "RPBE": 0.07}, {"member": "Rh(211)", "rev-vdW-DF2": -0.22, "r²SCAN+rVV10": -0.34, "optB88-vdW": -0.12, "RPBE": -0.14}, {"member": "Ru(0001)", "rev-vdW-DF2": 0.48, "r²SCAN+rVV10": 0.53, "optB88-vdW": 0.48, "RPBE": 0.44}, {"member": "Ru(10-11)", "rev-vdW-DF2": 0.15, "r²SCAN+rVV10": 0.08, "optB88-vdW": 0.18, "RPBE": 0.22}], "agreement": {"margin": 0.05, "all methods but RPBE": {"on_each_member's_sign": {"agree": 6, "disagree": 0, "too_close_to_tell": 4}, "on_each_pair's_order": {"agree": 39, "disagree": 0, "too_close_to_tell": 6}}, "all methods": {"on_each_member's_sign": {"agree": 6, "disagree": 0, "too_close_to_tell": 4}, "on_each_pair's_order": {"agree": 39, "disagree": 0, "too_close_to_tell": 6}}, "r²SCAN+rVV10 against rev-vdW-DF2": {"on_each_member's_sign": {"agree": 7, "disagree": 0, "too_close_to_tell": 3}, "on_each_pair's_order": {"agree": 41, "disagree": 0, "too_close_to_tell": 4}, "mean_difference": -0.066, "mean_absolute_difference_as_percent_of_the_mean_size": 28.4, "mean_absolute_difference_in_changes_between_members_as_percent_of_their_mean_size": 14.8}, "optB88-vdW against rev-vdW-DF2": {"on_each_member's_sign": {"agree": 7, "disagree": 0, "too_close_to_tell": 3}, "on_each_pair's_order": {"agree": 40, "disagree": 0, "too_close_to_tell": 5}, "mean_difference": 0.045, "mean_absolute_difference_as_percent_of_the_mean_size": 18.3, "mean_absolute_difference_in_changes_between_members_as_percent_of_their_mean_size": 14.3}, "RPBE against rev-vdW-DF2": {"on_each_member's_sign": {"agree": 7, "disagree": 0, "too_close_to_tell": 3}, "on_each_pair's_order": {"agree": 42, "disagree": 0, "too_close_to_tell": 3}, "mean_difference": 0.02, "mean_absolute_difference_as_percent_of_the_mean_size": 16.4, "mean_absolute_difference_in_changes_between_members_as_percent_of_their_mean_size": 16.9}}}, {"quantity": "the barrier, as the rise from the reactants to the highest of them, the top and the products, in eV", "methods_and_checks": ["Plane-wave PAW DFT. rev-vdW-DF2 made the structures and vibrations, from starts that learned potentials proposed, and r²SCAN+rVV10, optB88-vdW and RPBE are single points on those structures. optB88-vdW is close kin to rev-vdW-DF2, so their agreement shows little, and RPBE has no dispersion, so it binds large fragments too weakly. A star marks what is adsorbed. Each fragment is alone in its cell on a clean face, where a film that grows is crowded and rough. Energies are electronic, with no zero-point energy unless they say so. Against 15 barriers of small molecules on Ru, Rh, Ir and NiAl, derived from measurements (three are those of functionals that match molecular beams, one of them RPBE), the mean absolute error was 0.41 eV (46% of the mean size) in rev-vdW-DF2, 0.50 (55%) in r²SCAN+rVV10, 0.35 (39%) in optB88-vdW and 0.16 (18%) in RPBE. On average rev-vdW-DF2 put the 7 from the gas 0.56 eV (77%) too low, the 5 splittings on the surface 0.29 eV (31%) too low and the 3 recombinations 0.28 eV (22%) too high. In rev-vdW-DF2, 29 differences between them of over 0.2 eV (0.87 on average) were 58% off, and 86% had the right sign. So rev-vdW-DF2 missed our pass mark (0.2 eV and 25%, with differences under 50% off and 85% right in sign). RPBE met it. Trends between faces are barely tested. No measured case had a halogen, a precursor or a large ligand, or was on Mo or a silicide."], "members": [{"member": "Ir(100)", "rev-vdW-DF2": 0.78, "r²SCAN+rVV10": 0.75, "optB88-vdW": 0.76, "RPBE": 0.83}, {"member": "Ir(111)", "rev-vdW-DF2": 1.43, "r²SCAN+rVV10": 1.49, "optB88-vdW": 1.51, "RPBE": 1.48}, {"member": "Mo(110)", "rev-vdW-DF2": 1.34, "r²SCAN+rVV10": 1.41, "optB88-vdW": 1.4, "RPBE": 1.36}, {"member": "Ni(111)", "rev-vdW-DF2": 1.44, "r²SCAN+rVV10": 1.48, "optB88-vdW": 1.41, "RPBE": 1.29}, {"member": "Pt(111)", "rev-vdW-DF2": 1.37, "r²SCAN+rVV10": 1.42, "optB88-vdW": 1.53, "RPBE": 1.58}, {"member": "Rh(100)", "rev-vdW-DF2": 0.85, "r²SCAN+rVV10": 0.96, "optB88-vdW": 0.87, "RPBE": 0.84}, {"member": "Rh(111)", "rev-vdW-DF2": 1.36, "r²SCAN+rVV10": 1.43, "optB88-vdW": 1.4, "RPBE": 1.38}, {"member": "Rh(211)", "rev-vdW-DF2": 1.12, "r²SCAN+rVV10": 1.15, "optB88-vdW": 1.22, "RPBE": 1.33}, {"member": "Ru(0001)", "rev-vdW-DF2": 1.49, "r²SCAN+rVV10": 1.6, "optB88-vdW": 1.54, "RPBE": 1.49}, {"member": "Ru(10-11)", "rev-vdW-DF2": 1.41, "r²SCAN+rVV10": 1.48, "optB88-vdW": 1.46, "RPBE": 1.46}], "agreement": {"margin": 0.05, "all methods but RPBE": {"on_each_member's_sign": {"agree": 10, "disagree": 0}, "on_each_pair's_order": {"agree": 30, "disagree": 2, "too_close_to_tell": 13}}, "all methods": {"on_each_member's_sign": {"agree": 10, "disagree": 0}, "on_each_pair's_order": {"agree": 25, "disagree": 6, "too_close_to_tell": 14}}, "r²SCAN+rVV10 against rev-vdW-DF2": {"on_each_member's_sign": {"agree": 10, "disagree": 0}, "on_each_pair's_order": {"agree": 35, "disagree": 0, "too_close_to_tell": 10}, "mean_difference": 0.058, "mean_absolute_difference_as_percent_of_the_mean_size": 5.1, "mean_absolute_difference_in_changes_between_members_as_percent_of_their_mean_size": 16.6}, "optB88-vdW against rev-vdW-DF2": {"on_each_member's_sign": {"agree": 10, "disagree": 0}, "on_each_pair's_order": {"agree": 30, "disagree": 1, "too_close_to_tell": 14}, "mean_difference": 0.051, "mean_absolute_difference_as_percent_of_the_mean_size": 4.8, "mean_absolute_difference_in_changes_between_members_as_percent_of_their_mean_size": 23.7}, "RPBE against rev-vdW-DF2": {"on_each_member's_sign": {"agree": 10, "disagree": 0}, "on_each_pair's_order": {"agree": 25, "disagree": 5, "too_close_to_tell": 15}, "mean_difference": 0.045, "mean_absolute_difference_as_percent_of_the_mean_size": 6.1, "mean_absolute_difference_in_changes_between_members_as_percent_of_their_mean_size": 41.9}}}]}